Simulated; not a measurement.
{"formula": "BaMn2P2", "space_group": "I4/mmm", "property": "the elastic constants, and the bulk, shear and Young's moduli, in a hybrid", "method": {"name": "small strains in a hybrid, starting from the crystal as relaxed in B3LYP", "program": "dft", "run_in": "B3LYP", "as_run": ["The DFT code strained the relaxed crystal in B3LYP. Its stresses aren't corrected for its coarse k-mesh, since we make no such correction for a magnetic insulator."], "in_general": "The crystal is strained slightly along each independent direction, in the hybrid that relaxed it and its own magnetic order. Each cell's atoms are relaxed on a coarse k-mesh, and r²SCAN's change of stress on a fine one corrects for that, except in a magnetic or correlated insulator, or where a strain nearly closes r²SCAN's gap. The moduli are Hill's means at 0 K. The DFT code relaxes the crystal and each strained cell's atoms, and gives the stresses. Our own scripts combine them and fit the constants."}, "notes": ["The DFT code strained the relaxed crystal in B3LYP. Its stresses aren't corrected for its coarse k-mesh, since we make no such correction for a magnetic insulator."], "values": {"bulk_modulus_in_GPa": 48, "shear_modulus_in_GPa": 26, "Young's_modulus_in_GPa": 66}, "structure": {"cell": {"a": 4.14, "c": 13.446}, "sites": [["Ba", "2a", 0, 0, 0], ["Mn", "4d", 0, 0.5, 0.25], ["P", "4e", 0, 0, 0.3554]], "relaxed_in": "B3LYP", "starting_structure": "a measured one from the Crystallography Open Database"}, "notes_on_the_results": {"notes": ["Elastic constants in GPa (atoms relaxed under strains of about 1%, x along a and y in the plane of a and b): C₁₁ = 117, C₁₂ = 9.5, C₁₃ = 24.6, C₃₃ = 84.9, C₄₄ = 14.4, C₆₆ = 31.1.", "A polycrystal, by Hill's mean: bulk modulus 48.2 GPa, shear modulus 26.0 GPa, Young's modulus 66.1 GPa, Poisson's ratio 0.27."]}, "run_times": {"this_calculation": ["B3LYP relaxation in a fixed cell for the elastic constants, 5 runs (5 atoms, 64 k-points, spin-polarised): from 19 s (2 steps) to 30 s (3 steps) on 16 vCPUs, summing to 2.1 min."]}}